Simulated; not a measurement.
{"formula": "Sr6Bi2Al12O27", "space_group": "R3", "property": "Bader charges", "method": {"name": "r²SCAN, with Bader's analysis of the density", "program": "our DFT code", "known_error": "In our tests on over 100 crystals, our DFT code's and VASP's mean charges of an element differed by 0.01 e in the median, and by about 0.3 e at most, in perchlorates, where our DFT code's match a calculation with all the electrons."}, "notes": ["Sites are numbered by element in the order of the structure's list, and are given only where an element's atoms differ by 0.05 e or more.", "A Bader charge is not an oxidation state: in a salt it's usually smaller, and in an alloy it also counts how the atoms share the space.", "Our own script averages the atoms' charges, and gives any maximum of the density on a bond between two like atoms of a non-metal or metalloid to those atoms.", "The values leave out spin–orbit coupling.", "The remaining notes are on the crystal's structure and ground state.", "With spin–orbit coupling a gap in r²SCAN is usually too narrow, so it needn't be nearer the real one than the gap without."], "caution": "The crystal's structure or ground state is in some doubt; see the notes after the results.", "structure": {"cell": {"a": 17.777, "c": 7.138}, "sites": [["Sr", "9b", 0.0815, 0.5201, 0], ["Sr", "9b", 0.1923, 0.7762, 0.8184], ["Bi", "3a", 0, 0, 0.0124], ["Bi", "3a", 0, 0, 0.4345], ["Al", "9b", 0.0202, 0.2809, 0.9578], ["Al", "9b", 0.0721, 0.686, 0.1866], ["Al", "9b", 0.0775, 0.878, 0.7805], ["Al", "9b", 0.1959, 0.0772, 0.7059], ["O", "9b", 0.0138, 0.7322, 0.2828], ["O", "9b", 0.0287, 0.1475, 0.6342], ["O", "9b", 0.0554, 0.593, 0.3053], ["O", "9b", 0.062, 0.3841, 0.8606], ["O", "9b", 0.0765, 0.5147, 0.6252], ["O", "9b", 0.0912, 0.0027, 0.2268], ["O", "9b", 0.1303, 0.391, 0.5082], ["O", "9b", 0.1499, 0.1226, 0.8608], ["O", "9b", 0.1836, 0.7649, 0.1881]], "relaxed_in": "r²SCAN", "starting_structure": "a calculated one from the Materials Project"}, "values": {"mean_charges_e": {"Sr": 1.66, "Bi": 1.84, "Al": 2.56, "O": -1.64}, "charges_of_unlike_sites_e": {"O1": -1.69, "O2": -1.68, "O3": -1.69, "O4": -1.69, "O5": -1.69, "O6": -1.28, "O7": -1.69, "O8": -1.67, "O9": -1.69}, "mean_basin_volumes_Å3": {"Sr": 17.2, "Bi": 20.6, "Al": 3.5, "O": 17.2}}, "ground_state": {"method": "r²SCAN", "program": "our DFT code", "energy_above_hull_meV_per_atom": 0, "magnetic_order": "none"}, "notes_on_the_results": {"notes": ["The remaining notes are on the crystal's structure and ground state.", "The ground state's band edges weren't searched for again with spin–orbit coupling, so its gap with that may be too wide.", "Without spin–orbit coupling, a wide gap in r²SCAN of an oxide of Bi is typically within about 10% of the measured edge of absorption."]}, "run_times": {"this_property": ["Our DFT code, r²SCAN single point with Bader charges (47 atoms, 112 k-points): 41 s on 16 vCPUs (AMD EPYC)."]}}